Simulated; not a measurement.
{"formula": "In2Ga4Al", "space_group": "Cmmm", "property": "plasma frequency and Fermi velocity", "method": {"name": "r²SCAN", "program": "The DFT code and BoltzTraP2 26.3.1", "known_error": "In our tests on 28 metals, its plasma frequencies missed the measured ones by 13% in the median and were mostly too high, most of all in the magnets Fe and FeSn, at 1.7 and 2.6 times the measured."}, "notes": ["BoltzTraP2 interpolated the bands from 12034 irreducible k-points. The sums over the Fermi surface are at 300 K, without spin–orbit coupling. The plasma frequency is Drude's, unscreened. All electrons are taken to have one mean free path λ, which isn't calculated. Correlations that make electrons heavier are left out."], "values": {"plasma_frequency_eV": 9.43, "rms_fermi_velocity_1e5_m_per_s": 13.0, "resistivity_times_mean_free_path_1e-16_ohm_m2": 7.71, "lowest_plasma_frequency_eV": 8.56, "highest_plasma_frequency_eV": 10.16, "resistivity_times_mean_free_path_along_best_axis_1e-16_ohm_m2": 6.87, "resistivity_times_mean_free_path_along_worst_axis_1e-16_ohm_m2": 9.16}, "structure": {"cell": {"a": 3.088, "b": 30.169, "c": 3.022}, "sites": [["In", "4i", 0, 0.2021, 0], ["Ga", "4i", 0, 0.0602, 0], ["Ga", "4j", 0, 0.3758, 0.5], ["Al", "2c", 0.5, 0, 0.5]], "relaxed_in": "r²SCAN", "starting_structure": "a calculated one from the Alexandria database"}, "ground_state": {"method": "r²SCAN", "program": "dft", "energy_above_hull_meV_per_atom": 109, "magnetic_order": "none"}, "notes_on_the_results": {"notes": ["The plasma frequency is 10.16 eV along a, 9.52 along c and 8.56 along b, with a root mean square of 9.43. On their own k-mesh, these sums have 0.40 states per eV and atom at the Fermi level.", "The resistivity times λ is 6.87 × 10⁻¹⁶ Ω m² along a, 7.43 along c and 9.16 along b, with a harmonic mean of 7.71."]}, "run_times": {"this_property": ["r²SCAN single point with band energies (7 atoms, 320 k-points, bands at 117 k-points): 14 s on 4 vCPUs (AMD EPYC).", "r²SCAN single point with band energies, 15 runs (7 atoms, 320 k-points): from 9 s (bands at 264 k-points) to 30 s (bands at 2,301 k-points) on 16 vCPUs (AMD EPYC), summing to 4.9 min.", "BoltzTraP2, band interpolation and Boltzmann transport, 4 runs (7 atoms, 8 bands): from 14 s (664 irreducible k-points) to 26 s (1,667 irreducible k-points) on 4 vCPUs (AMD EPYC), summing to 74 s.", "BoltzTraP2, band interpolation and Boltzmann transport, 2 runs (7 atoms, 8 bands): 1.9 min (4,601 irreducible k-points) and 8.4 min (12,034 irreducible k-points) on 32 vCPUs.", "Together these used 6.9 vCPU-hours."]}}